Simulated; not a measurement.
{"formula": "Y2WO6", "space_group": "P2_12_12_1", "property": "band gap under pressure", "method": {"name": "r²SCAN, from cells of slightly less and more volume with the shape and atoms relaxed, at 0 K", "program": "dft", "known_error": "In our tests of r²SCAN on nine mostly stiff crystals without moments, the gap's dE/d ln V was on average 1.0 eV from the measured one and its dE/dP 7 meV per GPa, though a soft crystal's error per GPa can be many times that."}, "notes": ["The slopes leave out spin–orbit coupling, which can change them.", "The remaining notes are on the crystal's structure and ground state.", "A real form can lie above another if it is made at high pressure or temperature. DFT can also misrank two forms, as r²SCAN puts rutile above anatase, and hcp Co above bcc.", "In a wide-gap oxide of Ti, V, Nb, Ta, Mo or W, the gap in r²SCAN is typically 0 to 15% below the measured edge of absorption, by our tests."], "caution": "Some of these results are doubtful; see the notes after them.", "structure": {"cell": {"a": 5.22, "b": 9.049, "c": 9.905}, "sites": [["Y", "4a", 0.0196, 0.103, 0.4656], ["Y", "4a", 0.0369, 0.2195, 0.8719], ["W", "4a", 0.0392, 0.495, 0.3471], ["O", "4a", 0.0827, 0.8439, 0.0307], ["O", "4a", 0.1749, 0.9528, 0.2965], ["O", "4a", 0.1831, 0.6374, 0.8194], ["O", "4a", 0.1932, 0.6392, 0.2365], ["O", "4a", 0.2307, 0.1129, 0.0679], ["O", "4a", 0.2525, 0.4102, 0.9936]], "relaxed_in": "r²SCAN", "starting_structure": "a measured one from the Crystallography Open Database"}, "values": {"gap_slope_with_pressure_meV_per_GPa": 5.1, "gap_slope_with_log_volume_eV": -0.76, "least_direct_gap_slope_with_log_volume_eV": -0.76, "hydrostatic_bulk_modulus_GPa": 148}, "ground_state": {"method": "r²SCAN", "program": "dft", "energy_above_hull_meV_per_atom": 16, "band_gap_eV": 3.91, "band_gap_with_spin_orbit_eV": 3.83, "magnetic_order": "none"}, "notes_on_the_results": {"notes": ["With 2% less and more volume (steps of 0.02 in ln V), and the shape and atoms relaxed, the pressure changes by +3.09 and −2.83 GPa, which is a bulk modulus of 148 GPa. Each 1% of volume changes a by 0.29%, b by 0.34% and c by 0.38%.", "The r²SCAN gap changes by +17 meV when squeezed and by −13 meV when stretched, so dE/d ln V is −0.76 eV and dE/dP is 5.1 meV per GPa.", "The least direct gap changes by +15 meV when squeezed and by −16 meV when stretched, so its dE/d ln V is −0.76 eV and its dE/dP is 5.1 meV per GPa.", "A slope of under 1 eV in the volume is within the method's error, so even its sign is unsure.", "The remaining notes are on the crystal's structure and ground state.", "The crystal lies 16 meV per atom above another structure of this formula, one from the Materials Project in space group P2/c."]}, "run_times": {"this_property": ["r²SCAN relaxation in a fixed cell, 6 runs (36 atoms, 90 k-points): from 33 s (1 step) to 90 s (6 steps) on 16 vCPUs (AMD EPYC), summing to 6.7 min.", "r²SCAN single point with band energies, 3 runs (36 atoms, 24 k-points, bands at 53 k-points): 29 to 63 s each on 16 vCPUs (AMD EPYC), summing to 2.1 min.", "Together these used 2.4 vCPU-hours."]}}